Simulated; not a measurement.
{"formula": "Sr3Sn4", "space_group": "Immm", "property": "Mössbauer parameters", "of": {"nucleus": "119Sn"}, "method": {"name": "r²SCAN", "program": "dft", "known_error": "In our tests its isomer shifts missed 27 measured ones by 0.12 mm/s on average, and its splittings were typically a quarter off, and too large for tin(II)."}, "notes": ["The parameters are for atoms at rest. Velocities are for the γ ray of 23.87 keV. The splitting has the sign of eQVzz, for the excited level's tabulated quadrupole moment Q of −132 mb (Stone, IAEA, INDC(NDS)-0833, 2021). A site's number counts its element's sites in the structure's order.", "The isomer shift is against CaSnO₃ or SnO₂, from the density at the nucleus by a straight line that is fitted to the measured shifts of 27 sites. How well it ranks similar crystals hasn't been tested.", "Spin–orbit coupling is left out, which can move the gradients at and beside Sn. In our tests it moved some heavy elements' by next to nothing, and Bi's in Bi₂Se₃ by over half."], "values": {"sites": {"Sn1": {"isomer_shift_mm_per_s": 2.1, "quadrupole_splitting_mm_per_s": 1.43, "Vzz_1e21_V_per_m2": -17.1, "asymmetry": 0.27, "Vzz_axis": "along b"}, "Sn2": {"isomer_shift_mm_per_s": 2.08, "quadrupole_splitting_mm_per_s": 1.59, "Vzz_1e21_V_per_m2": -18.9, "asymmetry": 0.31, "Vzz_axis": "along b"}}, "mean_isomer_shift_mm_per_s": 2.09}, "structure": {"cell": {"a": 4.546, "b": 5.037, "c": 21.034}, "sites": [["Sr", "2a", 0, 0, 0], ["Sr", "4j", 0.5, 0, 0.182], ["Sn", "4i", 0, 0, 0.4304], ["Sn", "4j", 0.5, 0, 0.3447]], "relaxed_in": "r²SCAN", "starting_structure": "a guess, made by putting other elements into a known structure and scaling its cell"}, "ground_state": {"method": "r²SCAN", "program": "dft", "energy_above_hull_meV_per_atom": 64, "magnetic_order": "none"}, "notes_on_the_results": {"notes": ["By Löwdin's projections, Sn1's valence shell holds 1.37 s and 2.84 p electrons, of which the p orbital along the axis of Vzz holds 1.16 electrons, and the two across it 0.84 each on average; Sn2's valence shell holds 1.37 s and 2.94 p electrons, of which the p orbital along the axis of Vzz holds 1.19 electrons, and the two across it 0.88 each on average. These counts move charge from anions to cations, so they compare only between sites with like neighbours, and to about 0.03 electron. In our tests such counts followed large changes of a gradient, but not always those of about 10%. In a few test crystals an s electron was worth about +3.6 mm/s of shift, and a p electron −0.4.", "The remaining notes are on the crystal's structure and ground state.", "Another structure of this formula, one from Alexandria in space group Cmcm, lies 7 meV per atom below the crystal."]}, "run_times": {"this_property": ["r²SCAN single point with electric field gradients, 2 runs (7 atoms): 13 s (784 k-points) and 23 s (1,728 k-points) on 16 vCPUs (Intel Xeon).", "r²SCAN single point (7 atoms, 384 k-points): 61 s on 4 vCPUs (Intel Xeon).", "Together these used 14 vCPU-minutes."]}}